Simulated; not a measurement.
{"formula": "Li2CO3", "space_group": "C2/c", "property": "relaxed structure and ground state", "method": {"name": "r²SCAN", "program": "ABINIT 10.8.3", "in_general": "The crystal is relaxed with density functional theory in ABINIT, a plane-wave PAW code, using r²SCAN, a meta-GGA functional, with spin. DFT starts from a learned potential's guess (PET-MAD or PET-OMat) where that lies near the starting structure, and from the starting structure too where the guess goes far. A few collinear magnetic orders are tried wherever a moment survives, and the relaxation keeps the starting symmetry unless such an order lowers it. All this is at 0 K, for perfectly ordered crystals, without zero-point energy, spin–orbit coupling, a Hubbard U or long-range dispersion forces. ABINIT's PAW files are the JTH set, which was made with PBE.", "caveats": ["With this program's PAW files, the formation energies of some oxides, nitrides and fluorides lay 0.04 to 0.07 eV per atom from another program's in tests."]}, "structure": {"cell": {"a": 8.325, "b": 4.98, "c": 6.156, "beta": 114.19}, "sites": [["Li", "8f", 0.1972, 0.0533, 0.3366], ["C", "4e", 0, 0.5672, 0.25], ["O", "4e", 0, 0.8228, 0.25], ["O", "8f", 0.1467, 0.4366, 0.3138]], "relaxed_in": "r²SCAN", "starting_structure": "a measured one from the Crystallography Open Database", "before_relaxation": {"space_group": "C2/c", "cell": {"a": 8.353, "b": 4.974, "c": 6.189, "beta": 114.68}, "sites": [["Li", "8f", 0.1955, 0.0557, 0.3312], ["C", "4e", 0, 0.5676, 0.25], ["O", "4e", 0, 0.8231, 0.25], ["O", "8f", 0.1468, 0.4366, 0.3136]]}}, "values": {"volume_Å3_per_atom": 9.7, "density_g_per_cm3": 2.11, "formation_energy_eV_per_atom": -2.021, "band_gap_eV": 5.82, "least_direct_gap_eV": 5.96, "magnetic_order": "none"}, "measured": ["Measured at an unlisted temperature: a = 8.353 Å, b = 4.974 Å, c = 6.189 Å and β = 114.68° (Idemoto et al., Journal of Physics and Chemistry of Solids, 1998; COD 9009642). The relaxed volume is 0.4% smaller. In the measured cell, the relaxed fractional coordinates put every atom within 0.04 Å of its measured place."], "notes_on_the_results": {"notes": ["Relaxed Li₂CO₃: space group C2/c, 12 atoms in the primitive cell, 9.70 Å³ per atom, 2.11 g/cm³", "Neighbours: Li has 4 O at 1.89 to 2.01 Å [LiO₄ tetrahedron, angles 94 to 116°]. C has 3 O (1 at 1.27 and 2 at 1.29 Å). O1 has 1 C at 1.27 Å and 2 Li at 1.89 Å. O2 has 1 C at 1.29 Å and 3 Li (1 at 1.95, 1 at 1.97 and 1 at 2.01 Å). The shortest Li–Li distance is 2.69 Å.", "Formation energy: −2.021 eV per atom, from bcc Li (space group Im-3m), graphite (space group P6_3/mmc) and O₂ molecules.", "Magnetism: no moments survive from a start with parallel spins.", "Band gap (r²SCAN): 5.82 eV, indirect, from a point near k = (0, 0.67, 0) to a point near k = (0.19, 0, −0.07). The least direct gap is 5.96 eV, at a point near k = (0.29, 0, −0.13). Here k is in the reciprocal axes of the conventional cell."]}, "run_times": {"this_calculation": ["ABINIT, r²SCAN single point, 2 runs (12 atoms): 78 s (45 k-points, spin-polarised, light settings) and 2.1 min (180 k-points) on 16 vCPUs (AMD EPYC).", "The learned potential PET-OMat, finite-difference Hessian to precondition DFT's relaxation (12 atoms): 11 s on 4 vCPUs (Intel Xeon).", "ABINIT, r²SCAN relaxation (12 atoms, 45 k-points, 5 steps): 5.0 min on 16 vCPUs (AMD EPYC).", "ABINIT, r²SCAN single point with band energies (12 atoms, 72 k-points, bands at 204 k-points): 2.6 min on 16 vCPUs (AMD EPYC).", "Together these used 2.9 vCPU-hours."]}}